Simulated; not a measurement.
{"formula": "LaSc2Pd4Zn", "space_group": "R-3m", "property": "electric field gradients and quadrupole couplings", "method": {"name": "r²SCAN", "program": "our DFT code", "known_error": "In our tests on 74 crystals, 83 quadrupole couplings of various elements lay typically 10% from the measured ones, and within 25% four times in five, though small ones can be far off."}, "notes": ["The gradients are for atoms at rest. Vzz is the tensor's principal value of largest size. A coupling is the size of eQVzz/h, for the isotope's tabulated quadrupole moment Q (Stone, IAEA, INDC(NDS)-0833, 2021). A site's number counts its element's sites in the structure's order."], "caution": "Some of these results are doubtful; see the notes after them.", "structure": {"cell": {"a": 4.492, "c": 26.786}, "sites": [["La", "3a", 0, 0, 0], ["Sc", "6c", 0, 0, 0.2331], ["Pd", "6c", 0, 0, 0.1322], ["Pd", "6c", 0, 0, 0.4023], ["Zn", "3b", 0, 0, 0.5]], "relaxed_in": "r²SCAN", "starting_structure": "a calculated one from the Alexandria database"}, "values": {"sites": {"La": {"Vzz_1e21_V_per_m2": -2.63, "asymmetry": 0.0, "isotope": "139La", "quadrupole_coupling_size_MHz": 13.1, "highest_NQR_line_MHz": 2.8}, "Sc": {"Vzz_1e21_V_per_m2": 3.57, "asymmetry": 0.0, "Vzz_axis": "along c (towards a neighbouring Pd)", "isotope": "45Sc", "quadrupole_coupling_size_MHz": 19.0, "highest_NQR_line_MHz": 4.07}, "Pd1": {"Vzz_1e21_V_per_m2": 3.44, "asymmetry": 0.0, "isotope": "105Pd", "quadrupole_coupling_size_MHz": 54.8, "highest_NQR_line_MHz": 16.4}, "Pd2": {"Vzz_1e21_V_per_m2": -3.92, "asymmetry": 0.0, "isotope": "105Pd", "quadrupole_coupling_size_MHz": 62.5, "highest_NQR_line_MHz": 18.8}, "Zn": {"Vzz_1e21_V_per_m2": null}}}, "ground_state": {"method": "r²SCAN", "program": "our DFT code", "energy_above_hull_meV_per_atom": 72, "magnetic_order": "none"}, "notes_on_the_results": {"notes": ["In 10²¹ V/m², Vzz comes out as −0.16 (asymmetry 0.00) at Zn. That isn't given as a value, since it changes much with the k-points.", "The gradient at Pd1 and Pd2 is what is left of large parts that cancel. In our repeats of gradients over 0.3 × 10²¹ V/m² that passed our other checks, our DFT code's and VASP's sizes differed by over a quarter at 3 of 36 sites of Pd and 12 of 55 of Pt.", "At La, Pd1 and Pd2, a coarser mesh of k-points may change the gradient by up to a quarter, or by 0.04 × 10²¹ V/m² where it is small."]}, "run_times": {"this_property": ["Our DFT code, r²SCAN single point with electric field gradients, 2 runs (8 atoms): 10 s (1,372 k-points) and 21 s (2,700 k-points) on 16 vCPUs (AMD EPYC)."]}}